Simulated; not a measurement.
{"subject": "AlSb with Si on 3.12% of the Al sites (5.4×10²⁰ cm⁻³)", "series": ["Dopants on 3.12% of the Al sites of AlSb (5.4×10²⁰ cm⁻³)", "Si on Al in AlSb"], "host": {"name": "AlSb", "space_group": "F-43m", "conventional_vectors_ang": {"a": [6.158, 0.0, 0.0], "b": [0.0, 0.0, 6.158], "c": [0.0, -6.158, 0.0]}, "about": "Its lattice was relaxed beforehand in our DFT code, with r²SCAN+rVV10.", "conduction_edge_at": "0.88 of the way from Γ to X", "valence_edge_at": "Γ"}, "cell": {"about": "One neutral dopant in a periodic cell with the undoped lattice, so the dopants form an ordered array, all of them substitutional, with no pairs, clusters or compensating defects. It doesn't show whether so much can be dissolved, or how much of it would be active in a real sample. In particular, one neutral dopant can't form a negative DX centre by taking another's electron.", "formula": "Al31Sb32Si", "nearest_dopants_apart_ang": 12.3, "vectors_ang": [[12.316, 0.0, 0.0], [0.0, 12.316, 0.0], [0.0, 0.0, 12.316]]}, "structure": {"method": "r²SCAN in VASP 6.6.1 (our patched build), on a k-mesh of 3×3×3, through Γ, with our own optimiser. PBEsol first relaxed 6 starts with no symmetry in a cell of 64 atoms: the dopant on its site, with its neighbours moved out or in, with a bond broken in either of two ways, and shaken. r²SCAN then relaxed the lowest few there, each with the symmetry that it nearly had, and the best once more with no symmetry and a bond stretched. A form with less symmetry is taken only if it's lower by about 0.03 eV. In r²SCAN, a dopant whose valence differs from the replaced atom's began with a moment, and unless one is given lost it, or was lower without it. A hybrid's own relaxation, which wasn't run, might trap a carrier that this leaves free.", "site": "Al site, beside 4 Sb", "point_group": "-43m", "keeps_the_site's_symmetry": true, "dopant's_move_ang": 0.0, "bonds_ang": ["Sb 2.660", "Sb 2.660", "Sb 2.660", "Sb 2.660"], "the_replaced_atom's_bonds_ang": ["Sb 2.667", "Sb 2.667", "Sb 2.667", "Sb 2.667"], "atoms_near_the_dopant_ang": ["Si 0.000 0.000 0.000", "Sb 1.536 -1.536 -1.536", "Sb 1.536 1.536 1.536", "Sb -1.536 -1.536 1.536", "Sb -1.536 1.536 -1.536"]}, "lattice_strain": {"method": "r²SCAN in VASP 6.6.1 (our patched build): the doped cell's stress, less the undoped cell's and corrected for the plane waves' cutoff and the forces left on its atoms, over the host's stiffness. This is the strain that would free the cell, to first order, averaged over the dopant's orientations. It includes the free carriers' own effect. The bands below are at the undoped lattice, and the gap's further change is the undoped host's under this strain, in r²SCAN.", "known_error": "Against measured lattices, for 17 dopants in Si, Ge, diamond, GaAs, GaSb and two oxides, the median error in the strain over the dopants' density was 0.25 Å³, or 9%, with every sign right, which passed our check. In those oxides, Nb's in SrTiO₃ was 1% too large, and Sn's in In₂O₃ 37% too small. It has no layered host.", "mean_linear_strain_percent": -0.016, "linear_strain_over_the_dopants'_density_ang3": -0.3, "gap's_further_change_eV": -0.001}, "bands": {"method": "Each method is a self-consistent run in VASP 6.6.1 (our patched build) on the structure above, with a Gaussian smearing of 0.08 eV and no spin–orbit coupling. Our own script unfolds its orbitals by projecting them on the host's Bloch states. A doped cell's band edge is where most of the weight of the host's edge state has gone, so the dopant's own states may lie in the gap beyond it. Where the dopant splits degenerate states, an edge or valley is the mean of those that fold onto one k-point of the cell. Changes are from the same cell with no dopant, and an edge's own shift is against the mean potential at the cores of the host's atoms beyond the dopant's neighbours. A share on an atom is that of the weight within all the atoms' spheres. Carriers count as free where over half of their orbital (or 35%, if that gives a whole number of them) lies on the host's few states nearest the edge, or nearly all on its nearest dozen, and the edge itself holds some. Two filled orbitals that share one such state evenly count as one. The plane waves reach 330 eV, with the PAW files Al_GW, Sb_GW and Si_GW. Levels are from the doped cell's valence edge, and their ranges are over the k-points that were run. The dopant's own are the states with over a quarter of their weight on it, within the energies that were looked at. For these levels, an edge that isn't well defined is taken as the undoped cell's, aligned by the potential at the cores, or, in a cell with no free carriers or partly filled band, as its lowest empty level, if that is higher.", "known_error": "Which of a dopant's carriers are bound, and its own levels, weren't checked against measurements, and one dopant in a cell can't be a mixture of charge states. Mo on 6.25% of In₂O₃'s In sites has no free electrons here in HSE06, though measured Mo-doped films have 2 to 5×10²⁰ cm⁻³. In our tests on F in ZnO and Al in Si, a cutoff of 620 eV with finer grids moved the meta-GGAs' change of gap, Fermi level and mass by at most 1%. For Al in 54 atoms of Si, a finer k-mesh moved HSE06's by 3%, 1% and under 1%. The array's shape matters. For 147 dopants in two shapes of cell, scaled to one concentration, r²SCAN's change of gap differed by a median of 0.012 eV (28% of it), and for one in ten by over 0.04 eV, or more than its own size.", "HSE06, a screened hybrid": {"k_mesh": "2×2×2, shifted off Γ", "spin": "It was started with a moment, and the array's moments are all parallel. An edge's level is the two spins' mean.", "outcome": "It gives no free carriers.", "moment_bohr_magnetons": {"cell": 0.99, "in_the_dopant's_sphere": 0.12, "in_its_neighbours'": 0.24}, "undoped_gap_eV": 1.739, "conduction_edge": {"note": "It isn't well defined, since the dopant spreads its weight over levels that lie well apart.", "split_in_the_minority_spin_between": [{"shift_eV": -0.118, "weight_percent": 45}, {"shift_eV": 0.049, "weight_percent": 52}]}, "valence_edge": {"shift_eV": -0.021, "weight_kept_percent": 100, "on_the_dopant_percent": 0.4, "minority_spin_over_majority_eV": 0.009}, "gap_between_the_cell's_filled_and_empty_bands_at_the_k_points_run_eV": -0.105, "next_valleys": [{"band": "conduction", "at": "L", "from_the_edge_when_undoped_eV": 0.191, "change_eV": null}, {"band": "conduction", "at": "Γ", "from_the_edge_when_undoped_eV": 0.527, "change_eV": null}], "impurity_bands_in_the_gap": [{"spin": "majority", "range_at_its_few_k_points_eV": [1.09, 1.54], "on_the_dopant_percent": 19, "on_its_neighbours_percent": 43, "can_hold_electrons": 1}], "energies_looked_at_eV": [-1.1, 3.2], "notes": ["The cell's own gap is negative, as its filled and empty bands overlap.", "Its k-mesh is too coarse to give a wide band's mean level or filling, and may part one such band into several entries."]}, "r²SCAN, a meta-GGA": {"k_mesh": "6×6×6, shifted off Γ", "spin": "It was started with a moment, and lost it.", "outcome": "The dopant mixes so strongly with the host's conduction band that its electrons are neither clearly free nor clearly bound, so they are given no number, Fermi level or mass.", "undoped_gap_eV": 1.469, "conduction_edge": {"note": "It isn't well defined, since the dopant spreads its weight over levels that lie well apart.", "split_between": [{"shift_eV": -0.217, "weight_percent": 25}, {"shift_eV": 0.008, "weight_percent": 70}]}, "valence_edge": {"shift_eV": -0.023, "weight_kept_percent": 100, "on_the_dopant_percent": 0.4}, "next_valleys": [{"band": "conduction", "at": "L", "from_the_edge_when_undoped_eV": 0.229, "change_eV": null}, {"band": "conduction", "at": "Γ", "from_the_edge_when_undoped_eV": 0.626, "change_eV": null}], "impurity_bands_in_the_gap": [{"mean_eV": 1.43, "range_eV": [1.06, 1.57], "filled_percent": 49, "on_the_dopant_percent": 18, "on_its_neighbours_percent": 42, "can_hold_electrons": 2}], "energies_looked_at_eV": [-1.1, 2.4], "notes": ["It may also have a state with a moment, as another method does. Their energies weren't compared."]}, "TASK, a meta-GGA made for band gaps": {"k_mesh": "6×6×6, shifted off Γ", "spin": "It was started with a moment, and the array's moments are all parallel. An edge's level is the two spins' mean.", "outcome": "It gives no free carriers to the host's bands. The Fermi level lies in a partly filled band of the dopant's own making.", "moment_bohr_magnetons": {"cell": 0.8, "in_the_dopant's_sphere": 0.13, "in_its_neighbours'": 0.21}, "undoped_gap_eV": 2.083, "conduction_edge": {"note": "It isn't well defined, since the dopant spreads its weight over levels that lie well apart.", "split_in_the_minority_spin_between": [{"shift_eV": -0.192, "weight_percent": 27}, {"shift_eV": 0.017, "weight_percent": 66}]}, "valence_edge": {"shift_eV": -0.018, "weight_kept_percent": 100, "on_the_dopant_percent": 0.4, "minority_spin_over_majority_eV": 0.011}, "next_valleys": [{"band": "conduction", "at": "L", "from_the_edge_when_undoped_eV": 0.373, "change_eV": null}, {"band": "conduction", "at": "Γ", "from_the_edge_when_undoped_eV": 0.956, "change_eV": null}], "impurity_bands_in_the_gap": [{"spin": "majority", "mean_eV": 1.79, "range_eV": [1.45, 1.9], "filled_percent": 90, "on_the_dopant_percent": 20, "on_its_neighbours_percent": 48, "can_hold_electrons": 1}], "energies_looked_at_eV": [-1.2, 3.1]}, "LAK, a meta-GGA made for gaps and bonding": {"k_mesh": "6×6×6, shifted off Γ", "spin": "It was started with a moment, and the array's moments are all parallel. An edge's level is the two spins' mean.", "outcome": "The dopant mixes so strongly with the host's conduction band that its electrons are neither clearly free nor clearly bound, so they are given no number, Fermi level or mass.", "moment_bohr_magnetons": {"in_the_dopant's_sphere": 0.05, "in_its_neighbours'": 0.1}, "undoped_gap_eV": 1.645, "conduction_edge": {"note": "It isn't well defined, since the dopant spreads its weight over levels that lie well apart.", "split_in_the_minority_spin_between": [{"shift_eV": -0.173, "weight_percent": 32}, {"shift_eV": 0.021, "weight_percent": 60}]}, "valence_edge": {"shift_eV": -0.025, "weight_kept_percent": 99, "on_the_dopant_percent": 0.4, "minority_spin_over_majority_eV": 0.004}, "next_valleys": [{"band": "conduction", "at": "L", "from_the_edge_when_undoped_eV": 0.216, "change_eV": null}, {"band": "conduction", "at": "Γ", "from_the_edge_when_undoped_eV": 0.706, "change_eV": null}], "impurity_bands_in_the_gap": [{"spin": "majority", "mean_eV": 1.55, "range_eV": [1.19, 1.68], "filled_percent": 68, "on_the_dopant_percent": 18, "on_its_neighbours_percent": 43, "can_hold_electrons": 1}], "energies_looked_at_eV": [-1.1, 2.6]}}, "run_times": ["PBEsol relaxation of a doped cell in VASP, 6 runs (64 atoms): 258 to 542 s each on 8 vCPUs (AMD EPYC, Intel Xeon).", "r²SCAN relaxation of a doped cell in VASP, 2 runs (64 atoms): 422 to 423 s each on 16 vCPUs (AMD EPYC, Intel Xeon).", "r²SCAN relaxation of a doped cell in VASP (64 atoms): 1,220 s on 32 vCPUs (AMD EPYC).", "r²SCAN bands of the doped cell in VASP, 2 runs (64 atoms): 467 to 560 s each on 32 vCPUs (AMD EPYC).", "r²SCAN stress of the doped cell in VASP (64 atoms): 1,189 s on 32 vCPUs (Intel Xeon).", "r²SCAN stress of the undoped cell in VASP (64 atoms): 576 s on 16 vCPUs (AMD EPYC).", "r²SCAN bands of the undoped cell in VASP (64 atoms): 401 s on 32 vCPUs (Intel Xeon).", "TASK bands of the doped cell in VASP (64 atoms): 833 s on 32 vCPUs (Intel Xeon).", "TASK bands of the undoped cell in VASP (64 atoms): 410 s on 32 vCPUs (Intel Xeon).", "LAK bands of the doped cell in VASP (64 atoms): 796 s on 32 vCPUs (AMD EPYC).", "LAK bands of the undoped cell in VASP (64 atoms): 419 s on 32 vCPUs (AMD EPYC).", "HSE06 bands of the doped cell in VASP (64 atoms): 4,784 s on 32 vCPUs (Intel Xeon).", "HSE06 bands of the undoped cell in VASP (64 atoms): 1,646 s on 32 vCPUs (AMD EPYC)."]}